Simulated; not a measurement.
{"formula": "SnV4O12", "space_group": "C2", "property": "electric field gradients and quadrupole couplings", "method": {"name": "r²SCAN", "program": "dft", "known_error": "In our tests on 74 crystals, 83 quadrupole couplings of various elements lay typically 10% from the measured ones, and within 25% four times in five, though small ones can be far off."}, "notes": ["The gradients are for atoms at rest. Vzz is the tensor's principal value of largest size. A coupling is the size of eQVzz/h, for the isotope's tabulated quadrupole moment Q (Stone, IAEA, INDC(NDS)-0833, 2021). A site's number counts its element's sites in the structure's order.", "Spin–orbit coupling is left out, which can move the gradients at and beside Sn. In our tests it moved some heavy elements' by next to nothing, and Bi's in Bi₂Se₃ by over half.", "The remaining notes are on the crystal's structure and ground state.", "In our tests on thirteen oxides of pentavalent V, the gap in r²SCAN was from 13% narrower than the measured one to 30% wider, and more often wider."], "caution": "Some of these results are doubtful; see the notes after them.", "values": {"sites": {"Sn": {"Vzz_1e21_V_per_m2": -6.61, "asymmetry": 0.1}, "V1": {"Vzz_1e21_V_per_m2": 2.71, "asymmetry": 0.93, "Vzz_axis": "at 44° to its shortest bond (to O)", "isotope": "51V", "quadrupole_coupling_size_MHz": 3.41, "highest_NQR_line_MHz": 0.662}, "V2": {"Vzz_1e21_V_per_m2": 4.67, "asymmetry": 0.71, "Vzz_axis": "at 86° to its shortest bond (to O)", "isotope": "51V", "quadrupole_coupling_size_MHz": 5.87, "highest_NQR_line_MHz": 1.19}, "O1": {"Vzz_1e21_V_per_m2": 7.5, "asymmetry": 0.95, "isotope": "17O", "quadrupole_coupling_size_MHz": 4.64, "highest_NQR_line_MHz": 1.24}, "O2": {"Vzz_1e21_V_per_m2": 5.8, "asymmetry": 0.24, "isotope": "17O", "quadrupole_coupling_size_MHz": 3.59, "highest_NQR_line_MHz": 1.06}, "O3": {"Vzz_1e21_V_per_m2": 3.77, "asymmetry": 0.57, "isotope": "17O", "quadrupole_coupling_size_MHz": 2.33, "highest_NQR_line_MHz": 0.662}, "O4": {"Vzz_1e21_V_per_m2": 6.03, "asymmetry": 0.18, "isotope": "17O", "quadrupole_coupling_size_MHz": 3.73, "highest_NQR_line_MHz": 1.11}, "O5": {"Vzz_1e21_V_per_m2": 3.98, "asymmetry": 0.46, "isotope": "17O", "quadrupole_coupling_size_MHz": 2.47, "highest_NQR_line_MHz": 0.712}, "O6": {"Vzz_1e21_V_per_m2": -1.96, "asymmetry": 0.93, "isotope": "17O", "quadrupole_coupling_size_MHz": 1.21, "highest_NQR_line_MHz": 0.324}}}, "structure": {"cell": {"a": 10.218, "b": 8.895, "c": 5.867, "beta": 110}, "sites": [["Sn", "2a", 0, -0.007, 0], ["V", "4c", 0.1966, 0.3288, 0.9781], ["V", "4c", 0.2091, 0.5085, 0.4951], ["O", "4c", 0.1162, -0.0001, 0.3557], ["O", "4c", 0.1298, 0.8295, 0.9466], ["O", "4c", 0.1349, 0.4263, 0.7041], ["O", "4c", 0.1332, 0.152, 0.9424], ["O", "4c", 0.1496, 0.4216, 0.1979], ["O", "4c", 0.1668, 0.6806, 0.4634]], "relaxed_in": "r²SCAN", "starting_structure": "a calculated one from the Materials Project"}, "ground_state": {"method": "r²SCAN", "program": "dft", "energy_above_hull_meV_per_atom": 37, "magnetic_order": "none"}, "notes_on_the_results": {"notes": ["By Löwdin's projections, V1's d orbitals hold 3.22 electrons, and dxy + dx²−y² − (dxz + dyz)/2 − dz² is +0.07, with z along the axis of Vzz; V2's d orbitals hold 3.25 electrons, and dxy + dx²−y² − (dxz + dyz)/2 − dz² is +0.21, with z along the axis of Vzz. These counts move charge from anions to cations, so they compare only between sites with like neighbours, and to about 0.03 electron. A positive imbalance makes Vzz more positive, but uneven p orbitals, which aren't counted, often outweigh it.", "Where the asymmetry is near 1, Vzz's sign and axis say little."]}, "run_times": {"this_property": ["r²SCAN single point with electric field gradients (17 atoms, 168 k-points): 8 s on 16 vCPUs (AMD EPYC).", "r²SCAN single point (17 atoms, 168 k-points): 15 s on 16 vCPUs (AMD EPYC).", "Together these used 6.1 vCPU-minutes."]}}